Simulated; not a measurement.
{"formula": "CaY2Mg6", "space_group": "P6/mmm", "property": "orbital make-up of the electronic states", "method": {"name": "r²SCAN, with Löwdin's projections of the states", "program": "our DFT code", "known_error": "In our tests on 61 crystals, our DFT code and VASP agreed within 0.05 eV on a centre and 1 point on a share nine times in ten, but another choice of orbitals often changes a share by 10 to 60% of itself, and typically moves a centre by 0.1 eV, or by 0.3 for an early metal's d and 0.7 for a metal's p."}, "notes": ["Our DFT code projects the states on free atoms' orbitals, made orthogonal by Löwdin's method, and our own script averages over energy, so counts and shares are approximate.", "A shell's centre is the mean energy of the middle 80% of its filled states, over all its element's atoms, and its marks are the means around their 10% and 90% points. Its count includes its share of the bonds, so a formally empty shell has one too.", "Energies are from the Fermi level, and states are counted down to −17 eV. A shell may have gaps between its marks, so its centre is a mean and needn't be a level. Weight in a distant band can pull a mark far out, and the centre too.", "Densities of states are of both spins, and are converged to about 5%, except beside narrow peaks and in dips. Those at the Fermi level are averaged over about 0.1 eV, so beside a steep edge they take in its tail.", "The empty d shell of Ca is projected on for the shares, and not for the counts.", "The d shells of Ca and Y are wide enough to take in part of the neighbours' states, so their weight in the filled states and at the Fermi level can be too high."], "caution": "Some of these results are doubtful; see the notes after them.", "structure": {"cell": {"a": 9.075, "c": 3.431}, "sites": [["Ca", "1a", 0, 0, 0], ["Y", "2c", "1/3", "2/3", 0], ["Mg", "6k", 0.337, 0, 0.5]], "relaxed_in": "r²SCAN", "starting_structure": "a calculated one from the Alexandria database"}, "values": {"filled_shells": {"Y 4d": {"electrons_per_atom": 2.6, "centre_eV": -1.13, "lower_mark_eV": -3.0, "upper_mark_eV": -0.2}}, "states_at_the_fermi_level_per_eV_per_atom": 0.82, "mean_states_per_eV_per_atom_in_ranges_from_the_fermi_level": {"−1.5 to 0 eV": 0.66, "−0.3 to 0 eV": 0.81, "0 to 0.3 eV": 0.79, "0 to 1.5 eV": 0.64}, "shares_at_the_fermi_level_percent": {"Y 4d": 44, "Ca 3d": 11, "the rest": 45}, "states_at_the_fermi_level_per_eV_per_atom_of_its_element": {"Ca 3d": 0.81, "Y 4d": 1.62}}, "ground_state": {"method": "r²SCAN", "program": "our DFT code", "energy_above_hull_meV_per_atom": 58, "magnetic_order": "ferromagnetic", "kind_of_order_is_decided_in_this_method": false}, "notes_on_the_results": {"notes": ["Within 1.5 eV of the Fermi level the density of states, per eV and atom and averaged over about 0.1 eV, is highest (0.82) at −0.10 eV. Within 1.5 eV of the Fermi level it is lowest (0.44) at +1.20 eV.", "The rest of the states lies in shells that aren't named, such as most elements' outer s, or in no orbital, as between the atoms. At the Fermi level it is so large that the named shells are a poor description. Most metals' empty p shells aren't projected on, so their neighbours' counts and shares take in part of that weight.", "The remaining notes are on the crystal's structure and ground state.", "The magnetic order is undecided, since the lowest states are too close to rank with confidence. DFT often gives a metal weak moments that the real one lacks, so this one's may not be real."]}, "run_times": {"this_property": ["Our DFT code, r²SCAN single point with density of states, 4 runs (9 atoms, 1,539-point k-mesh for the density of states, spin-polarised): from 33 s (250 k-points) to 45 s (784 k-points) on 16 vCPUs (AMD EPYC), summing to 2.7 min.", "Of these, the runs added for the analysis of the shells (methods run: r²SCAN) used 20 vCPU-minutes.", "Of these, the runs added for the analysis of the Fermi level (methods run: r²SCAN) used 23 vCPU-minutes.", "A calculation may also rest on runs that weren't added for it."]}}